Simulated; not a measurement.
{"formula": "C14H10Cl2N2", "space_group": "P2_1/c", "property": "electric field gradients and quadrupole couplings", "method": {"name": "r²SCAN+rVV10", "program": "dft", "known_error": "In our tests on 74 crystals, 83 quadrupole couplings of various elements lay typically 10% from the measured ones, and within 25% four times in five, though small ones can be far off."}, "notes": ["The gradients are for atoms at rest. Vzz is the tensor's principal value of largest size. A coupling is the size of eQVzz/h, for the isotope's tabulated quadrupole moment Q (Stone, IAEA, INDC(NDS)-0833, 2021). A site's number counts its element's sites in the structure's order.", "Our tests had no ²H, and no ¹⁴N in a molecule. Where water or a CH₃, NH₃ or NH₄ group turns, a measured coupling is an average, and can be far smaller.", "The remaining notes are on the crystal's structure and ground state.", "In a crystal of molecules, the gap in r²SCAN+rVV10 was typically 35 to 45% narrower than by G₀W₀ in our tests."], "structure": {"cell": {"a": 3.769, "b": 13.37, "c": 11.616, "beta": 92.89}, "sites": [["C", "4e", 0.0212, 0.1472, 0.1214], ["C", "4e", 0.0222, 0.2442, 0.0804], ["C", "4e", 0.1673, 0.1262, 0.2311], ["C", "4e", 0.1698, 0.1773, 0.6473], ["C", "4e", 0.1707, 0.0757, 0.6036], ["C", "4e", 0.316, 0.2019, 0.2996], ["C", "4e", 0.3158, 0.2012, 0.7575], ["H", "4e", 0.0895, 0.7384, 1.0049], ["H", "4e", 0.095, 0.5878, 0.4316], ["H", "4e", 0.1655, 0.0505, 0.264], ["H", "4e", 0.3361, 0.02, 0.649], ["H", "4e", 0.4309, 0.1852, 0.3848], ["N", "4e", 0.0216, 0.55, 0.9865], ["Cl", "4e", 0.4932, 0.1078, 0.8477]], "relaxed_in": "r²SCAN+rVV10", "starting_structure": "a measured one from the Crystallography Open Database"}, "values": {"sites": {"C1": {"Vzz_1e21_V_per_m2": 2.92, "asymmetry": 0.11}, "C2": {"Vzz_1e21_V_per_m2": 3.16, "asymmetry": 0.26}, "C3": {"Vzz_1e21_V_per_m2": 3.29, "asymmetry": 0.08}, "C4": {"Vzz_1e21_V_per_m2": 2.0, "asymmetry": 0.32}, "C5": {"Vzz_1e21_V_per_m2": 3.47, "asymmetry": 0.16}, "C6": {"Vzz_1e21_V_per_m2": 2.58, "asymmetry": 0.29}, "C7": {"Vzz_1e21_V_per_m2": -3.57, "asymmetry": 0.75}, "H1": {"Vzz_1e21_V_per_m2": 2.88, "asymmetry": 0.04, "isotope": "2H", "quadrupole_coupling_size_MHz": 0.199, "highest_NQR_line_MHz": 0.151}, "H2": {"Vzz_1e21_V_per_m2": 2.91, "asymmetry": 0.06, "isotope": "2H", "quadrupole_coupling_size_MHz": 0.201, "highest_NQR_line_MHz": 0.154}, "H3": {"Vzz_1e21_V_per_m2": 2.91, "asymmetry": 0.05, "isotope": "2H", "quadrupole_coupling_size_MHz": 0.201, "highest_NQR_line_MHz": 0.153}, "H4": {"Vzz_1e21_V_per_m2": 2.71, "asymmetry": 0.04, "isotope": "2H", "quadrupole_coupling_size_MHz": 0.187, "highest_NQR_line_MHz": 0.143}, "H5": {"Vzz_1e21_V_per_m2": 2.86, "asymmetry": 0.07, "isotope": "2H", "quadrupole_coupling_size_MHz": 0.197, "highest_NQR_line_MHz": 0.151}, "N": {"Vzz_1e21_V_per_m2": -10.1, "asymmetry": 0.12, "isotope": "14N", "quadrupole_coupling_size_MHz": 4.97, "highest_NQR_line_MHz": 3.88}, "Cl": {"Vzz_1e21_V_per_m2": 34.7, "asymmetry": 0.13, "Vzz_axis": "towards a neighbouring C", "isotope": "35Cl", "quadrupole_coupling_size_MHz": 68.5, "highest_NQR_line_MHz": 34.4}}}, "ground_state": {"method": "r²SCAN+rVV10", "program": "dft", "energy_above_hull_meV_per_atom": 355, "magnetic_order": "none"}, "notes_on_the_results": {"notes": ["Among the atoms of Cl, Vzz lies along 2 different directions.", "By Löwdin's projections, Cl's p orbital along the axis of Vzz holds 1.28 electrons, and the two across it 1.93 each on average. These counts move charge from anions to cations, so they compare only between sites with like neighbours, and to about 0.03 electron. In our tests such counts followed large changes of a gradient, but not always those of about 10%.", "The remaining notes are on the crystal's structure and ground state.", "Its volume ends 9% smaller than in the measured structure from which it began. The calculation leaves out thermal and zero-point expansion."]}, "run_times": {"this_property": ["r²SCAN+rVV10 single point with electric field gradients (56 atoms, 90 k-points): 23 s on 16 vCPUs (Intel Xeon).", "r²SCAN+rVV10 single point (56 atoms, 90 k-points): 30 s on 16 vCPUs (Intel Xeon).", "Together these used 14 vCPU-minutes."]}}